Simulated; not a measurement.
{"material": "amorphous Si₇₆P₂₄ oxide", "family": "silicate glasses and oxynitrides", "design": {"base": "Si", "second": "P", "second_percent": 24, "third": null, "third_percent": 0, "fourth": null, "fourth_percent": 0, "nitrogen": 0}, "nominal_atomic_percent": {"O": 67.95, "P": 7.69, "Si": 24.36}, "method": "One cell of this glass, which learned potentials quenched from the melt and DFT then relaxed. One cell's values scatter about the glass's. Springs kept the hot anions from pairing. So fast a quench leaves more disorder than a real glass has, and the composition may really crystallise or unmix. VASP then calculated the cells in r²SCAN+rVV10 at one k-point, without spin. A cell counts as relaxed if no force is over 0.15 eV/Å. A learned potential proposes how the ions follow a strain or a field, and directions in which it slides are pinned. That can leave one cell's modulus a fifth too high. The moduli are Voigt's averages, an upper bound. Neighbours are counted within 1.32 times the cation's usual distance to its three nearest anions, and their means are over the cations. The mean bond length averages each kind of bond's median. The formation energy is from the elements' crystals and molecules, whose runs had their own cutoff and k-meshes, with no correction. The electrons' responses are plain r²SCAN's. The spectrum is of independent electrons on a finer mesh, with the empty bands raised by HSE06's shift. Tauc's line is fitted where α is 30,000 to 200,000 per cm, and no gap is given where it ends well below the cells' lowest transitions. The index is at 633 nm, from ε∞ in a finite field, with that spectrum's dispersion.", "check_against_measurements": {"summary": "Against measurements on dense films and bulk glasses of oxides and oxynitrides, this method's mean error, and its root-mean-square error in a change, were: density 1% low and 5% (45 cases); Young's modulus 18% low and 21% (29 cases); index 1% high and 3% (34 cases); dielectric constant κ 3% low and 37% (76 cases); Tauc gap 13% low and 23% (31 cases, and 1 with no value). Over amorphous materials of all sorts, they were 1% high and 2% for 50 bond lengths, and 1% high and 13% for 53 coordination numbers. No formation energy or thermal conductivity was compared.", "properties": {"density": {"bar": "met", "least_change_taken_as_resolved": "12%"}, "Young's modulus": {"bar": "missed, with an error in a change of 21% (23% among films), against a bar of 11% and 64% for predicting no change", "least_change_taken_as_resolved": "26%"}, "refractive index": {"bar": "missed, with an error in a change of 4.1% among films, against a bar of 3.5% and 19% for predicting no change", "least_change_taken_as_resolved": "7%"}, "dielectric constant κ": {"bar": "missed, with an error in a change of 37% (45% among films), against a bar of 15% and 90% for predicting no change", "least_change_taken_as_resolved": "57%"}, "Tauc gap": {"bar": "missed, with an error in a change of 23%, against a bar of 9% and 39% for predicting no change", "least_change_taken_as_resolved": "26%"}, "mean bond length": {"bar": "missed, with an error in a change of 2.7% among films, against a bar of 2% and 22% for predicting no change", "least_change_taken_as_resolved": "4%"}, "mean coordination number": {"bar": "missed, with an error in a change of 13% (15% among films), against a bar of 10% and 69% for predicting no change", "least_change_taken_as_resolved": "17%"}}}, "atoms_in_the_cell": {"O": 68, "P": 8, "Si": 24}, "density_g_per_cm3": 2.233, "youngs_modulus_gpa": 59.176, "mean_coordination": 4.031, "mean_bond_length_angstrom": 1.604, "formation_energy_ev_per_atom": -2.78, "static_dielectric_constant": 4.074, "refractive_index": 1.462, "tauc_gap_ev": 8.151, "bulk_modulus_gpa": 34.655, "shear_modulus_gpa": 24.344, "electronic_dielectric_constant": 2.116, "hse06_gap_between_levels_at_gamma_ev": 6.549, "failures": [], "structure_from_the_learned_potential": {"cubic_cell_side_angstrom": 11.418, "positions_angstrom": {"O": [[6.582, 5.488, 10.476], [9.611, 2.704, 10.118], [8.596, 0.798, 0.332], [10.061, 1.034, 3.199], [1.132, 3.271, 3.904], [1.014, 0.847, 2.249], [4.256, 9.501, 11.365], [3.229, 11.206, 1.368], [10.735, 6.157, 6.671], [6.019, 5.909, 7.514], [6.332, 8.27, 6.588], [1.847, 7.033, 10.552], [2.964, 6.54, 3.358], [8.286, 6.915, 7.557], [3.645, 10.018, 6.786], [4.946, 3.87, 0.496], [3.579, 3.31, 5.063], [5.351, 5.563, 2.933], [7.797, 6.601, 2.776], [1.202, 9.258, 6.136], [10.455, 8.407, 0.591], [8.954, 6.969, 5.048], [2.601, 5.017, 0.363], [1.701, 9.857, 11.273], [7.273, 4.523, 1.36], [3.531, 3.295, 9.917], [4.019, 4.408, 7.745], [9.451, 2.365, 7.531], [7.079, 2.888, 10.717], [0.309, 1.945, 8.693], [7.905, 0.603, 9.517], [7.987, 2.257, 5.407], [2.832, 10.218, 4.319], [8.642, 7.23, 10.536], [9.149, 9.812, 10.175], [5.624, 2.111, 4.136], [6.63, 10.362, 11.063], [1.192, 6.72, 1.498], [2.789, 2.232, 7.852], [10.954, 10.353, 1.948], [4.435, 5.85, 5.45], [8.516, 9.828, 1.335], [2.911, 8.739, 1.816], [7.489, 8.935, 3.985], [0.311, 10.837, 4.214], [10.721, 4.426, 8.421], [1.57, 11.328, 7.684], [5.972, 3.72, 6.159], [7.304, 4.217, 3.914], [2.016, 8.92, 8.649], [11.016, 8.046, 9.499], [8.587, 4.635, 6.362], [1.696, 4.365, 8.67], [5.035, 7.931, 3.972], [5.749, 9.638, 2.119], [10.454, 3.279, 5.238], [6.523, 7.719, 9.072], [1.087, 8.354, 3.621], [1.237, 6.59, 8.027], [3.445, 1.537, 3.208], [3.941, 0.876, 5.534], [6.276, 7.814, 0.252], [5.425, 10.384, 4.66], [9.789, 8.373, 2.98], [1.051, 4.373, 6.249], [0.112, 5.236, 11.177], [0.912, 1.89, 6.051], [2.737, 2.376, 0.85]], "P": [[0.598, 3.247, 5.254], [2.965, 3.615, 8.517], [1.326, 5.936, 0.141], [9.831, 9.276, 1.712], [11.195, 0.18, 2.945], [2.912, 9.825, 0.662], [4.091, 2.059, 4.518], [6.755, 7.296, 7.582]], "Si": [[9.182, 6.141, 6.41], [8.475, 7.706, 3.733], [2.562, 1.172, 1.91], [8.123, 10.93, 10.79], [5.797, 9.341, 0.538], [6.471, 4.181, 0.014], [6.718, 3.081, 4.883], [7.038, 7.038, 10.473], [3.416, 3.636, 0.102], [1.345, 9.625, 4.577], [5.065, 4.951, 6.613], [4.455, 6.445, 3.95], [5.942, 9.219, 3.672], [2.122, 9.85, 7.356], [9.128, 3.118, 6.158], [2.041, 7.581, 2.571], [9.795, 8.37, 10.485], [1.345, 1.472, 7.565], [0.424, 5.257, 7.55], [1.144, 7.671, 9.193], [6.928, 5.243, 2.742], [4.014, 10.664, 5.348], [10.402, 2.887, 8.744], [8.3, 1.844, 10.509]]}}, "structure_relaxed_by_dft": {"cubic_cell_side_angstrom": 11.433, "positions_angstrom": {"O": [[6.595, 5.486, 10.482], [9.62, 2.702, 10.129], [8.605, 0.779, 0.315], [10.093, 1.045, 3.213], [1.145, 3.28, 3.917], [1.025, 0.819, 2.257], [4.265, 9.499, 11.4], [3.24, 11.215, 1.378], [10.745, 6.174, 6.7], [6.026, 5.912, 7.527], [6.32, 8.267, 6.605], [1.872, 7.049, 10.565], [2.971, 6.559, 3.367], [8.283, 6.921, 7.563], [3.656, 10.02, 6.785], [4.939, 3.89, 0.482], [3.582, 3.309, 5.081], [5.354, 5.581, 2.931], [7.801, 6.612, 2.787], [1.205, 9.275, 6.147], [10.464, 8.432, 0.598], [8.967, 6.977, 5.058], [2.569, 5.007, 0.339], [1.724, 9.874, 11.285], [7.269, 4.534, 1.361], [3.523, 3.307, 9.923], [4.027, 4.406, 7.755], [9.471, 2.377, 7.536], [7.084, 2.885, 10.746], [0.314, 1.957, 8.7], [7.901, 0.618, 9.513], [8.002, 2.26, 5.408], [2.838, 10.217, 4.321], [8.658, 7.236, 10.54], [9.154, 9.821, 10.189], [5.617, 2.109, 4.154], [6.638, 10.365, 11.077], [1.21, 6.725, 1.491], [2.793, 2.244, 7.859], [10.945, 10.371, 1.962], [4.449, 5.85, 5.456], [8.512, 9.815, 1.36], [2.903, 8.757, 1.823], [7.506, 8.945, 3.998], [0.313, 10.846, 4.215], [10.746, 4.436, 8.442], [1.592, 11.35, 7.682], [5.986, 3.719, 6.174], [7.294, 4.224, 3.923], [2.03, 8.938, 8.661], [11.041, 8.063, 9.524], [8.604, 4.643, 6.365], [1.707, 4.378, 8.664], [5.049, 7.943, 3.998], [5.758, 9.633, 2.126], [10.477, 3.291, 5.246], [6.532, 7.718, 9.08], [1.081, 8.363, 3.624], [1.243, 6.606, 8.043], [3.444, 1.548, 3.214], [3.922, 0.871, 5.529], [6.291, 7.814, 0.248], [5.434, 10.408, 4.657], [9.809, 8.376, 2.985], [1.046, 4.388, 6.253], [0.09, 5.309, 11.16], [0.91, 1.909, 6.062], [2.739, 2.37, 0.844]], "P": [[0.601, 3.26, 5.261], [2.969, 3.623, 8.523], [1.323, 5.959, 0.129], [9.834, 9.286, 1.725], [11.213, 0.178, 2.954], [2.923, 9.837, 0.673], [4.085, 2.061, 4.527], [6.755, 7.295, 7.592]], "Si": [[9.194, 6.152, 6.42], [8.493, 7.713, 3.74], [2.567, 1.17, 1.914], [8.118, 10.945, 10.77], [5.811, 9.34, 0.545], [6.472, 4.185, 0.015], [6.723, 3.077, 4.891], [7.052, 7.037, 10.481], [3.408, 3.639, 0.096], [1.344, 9.634, 4.583], [5.074, 4.948, 6.623], [4.462, 6.456, 3.959], [5.958, 9.229, 3.684], [2.133, 9.864, 7.363], [9.146, 3.122, 6.156], [2.039, 7.591, 2.575], [9.81, 8.378, 10.503], [1.35, 1.479, 7.571], [0.432, 5.268, 7.564], [1.156, 7.69, 9.21], [6.933, 5.252, 2.747], [4.02, 10.675, 5.348], [10.416, 2.897, 8.756], [8.308, 1.848, 10.523]]}}, "run_times": ["melt and quench on the learned potential PET-MAD-S 1.6, 4 runs (100 to 103 atoms): 3,250 to 6,116 s each on 4 vCPUs (AMD EPYC, Intel Xeon).", "r²SCAN+rVV10 relaxation in VASP, 6 runs (100 to 103 atoms): 242 to 366 s each on 16 vCPUs (AMD EPYC, Intel Xeon).", "r²SCAN response to a field in VASP, 4 runs (100 to 103 atoms): 932 to 1,949 s each on 16 vCPUs (AMD EPYC).", "r²SCAN response to a field in VASP (again, by damped steps, as the Born charges had missed their sum rule), 3 runs (100 to 103 atoms): 948 to 2,890 s each on 16 vCPUs (AMD EPYC, Intel Xeon).", "r²SCAN+rVV10 force constants in VASP, 4 runs (100 to 103 atoms): 463 to 660 s each on 16 vCPUs (AMD EPYC).", "r²SCAN+rVV10 elastic constants in VASP, 6 runs (100 to 103 atoms): 590 to 1,178 s each on 16 vCPUs (AMD EPYC, Intel Xeon).", "HSE06 levels in VASP, 4 runs (100 to 103 atoms): 118 to 162 s each on 16 vCPUs (AMD EPYC, Intel Xeon).", "r²SCAN optical spectrum in VASP, 4 runs (100 to 103 atoms): 437 to 870 s each on 16 vCPUs (AMD EPYC, Intel Xeon).", "melt and quench on the learned potential PET-MAD-S 1.6 (with VASP's single points, to correct its pressure), 2 runs (103 atoms): 4,843 to 6,406 s each on 4 vCPUs (AMD EPYC)."]}